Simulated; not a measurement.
{"formula": "PbTbCuSe3", "space_group": "Pnma", "property": "relaxed structure and formation energy", "method": {"name": "r²SCAN", "program": "Our DFT code, and our DFT code for spin–orbit coupling", "known_error": "On compounds of trivalent lanthanides with 4f in the core in our tests, it missed measured volumes by 1.5% and five formation enthalpies by 0.1 eV per atom on average. Its competing phases and elements may have used any of our builds. Put on one zero, their energies agreed within 0.13 meV per atom in nine of ten, but about one magnetic run in fifty ended in another state."}, "notes": ["A learned potential took the relaxation's first steps, and DFT finished it. No distortion of lower symmetry was looked for, except any that an order of spins or orbitals brings, so the crystal may be unstable against one.", "The values with spin–orbit coupling rest on a further run, with no atom moved. All the others leave it out. In our tests on four compounds of Pb, formation energies lay 0.12 eV per atom below measured enthalpies on average without the coupling, and 0.03 below with it.", "The hull is built from a list of measured and predicted phases of these elements, in the same method. Most of those were relaxed by a learned potential and then loosely by DFT, which in a few left the potential's cell as it was.", "A label such as Se1 counts that element's sites, in the structure's order.", "Tb is calculated as trivalent, with its 4f electrons held in the core, so their moment and levels are left out. Its PAW file is pslibrary's, regenerated with an added f projector that was set by agreement with VASP.", "r²SCAN puts Cu's and Ag's filled d levels too high, so such a compound's gap is typically 0.6 to 1.1 eV too narrow, and can close.", "With spin–orbit coupling a gap in r²SCAN is usually too narrow, so it needn't be nearer the real one than the gap without."], "structure": {"cell": {"a": 10.653, "b": 4.06, "c": 13.563}, "sites": [["Pb", "4c", 0.2207, 0.25, 0.004], ["Tb", "4c", 0.4792, 0.25, 0.2422], ["Cu", "4c", 0.2648, 0.25, 0.7217], ["Se", "4c", 0.0914, 0.25, 0.606], ["Se", "4c", 0.2334, 0.25, 0.3294], ["Se", "4c", 0.4525, 0.25, 0.6155]], "relaxed_in": "r²SCAN", "before_relaxation": {"source": "a calculated one from the Materials Project", "space_group": "Pnma", "cell": {"a": 10.679, "b": 4.07, "c": 13.64}, "sites": [["Pb", "4c", 0.2249, 0.25, 0.0041], ["Tb", "4c", 0.4863, 0.25, 0.2417], ["Cu", "4c", 0.2582, 0.25, 0.7194], ["Se", "4c", 0.0833, 0.25, 0.6043], ["Se", "4c", 0.2398, 0.25, 0.3284], ["Se", "4c", 0.4484, 0.25, 0.6144]]}}, "values": {"formation_energy_eV_per_atom": -1.19, "energy_above_hull_meV_per_atom": 0, "band_gap_eV": 1.52, "gap_is_direct": false, "least_direct_gap_eV": 1.59, "density_g_per_cm3": 7.55, "volume_Å3_per_atom": 24.44, "magnetic_order_without_4f_moments": "none", "formation_energy_with_spin_orbit_eV_per_atom": -1.149, "band_gap_with_spin_orbit_eV": 1.12, "least_direct_gap_with_spin_orbit_eV": 1.34, "dimensions_of_bonding": 3, "is_polar": false, "nearest_neighbours_Å": {"Cu–Se": 2.42, "Tb–Se": 2.85, "Pb–Se": 3.13}, "neighbours": {"Pb": "7 Se at 3.13 to 3.28 Å", "Tb": "6 Se at 2.85 to 2.89 Å and 2 Cu at 3.31 Å [TbSe₆ octahedron]", "Cu": "4 Se (1 at 2.42, 1 at 2.47 and 2 at 2.50 Å) and 2 Tb at 3.31 Å [CuSe₄ tetrahedron, angles 104 to 113°]", "Se1": "1 Cu at 2.42 Å, 2 Tb at 2.85 Å and 2 Pb at 3.17 Å", "Se2": "2 Cu at 2.50 Å (109° apart), 2 Tb at 2.87 and 2.88 Å and 2 Pb at 3.16 Å", "Se3": "1 Cu at 2.47 Å, 2 Tb at 2.89 Å and 3 Pb (2 at 3.13 and 1 at 3.28 Å)"}, "shortest_distances_of_other_pairs_Å": {"Pb–Cu": 3.59}, "lowest_mixture_of_other_formulas": [{"formula": "Tb2Se3", "space_group": "Fddd", "share_of_atoms": 0.417, "formation_energy_eV_per_atom": -2.194, "structure_is_by_analogy": true}, {"formula": "PbSe", "space_group": "Fm-3m", "share_of_atoms": 0.333, "formation_energy_eV_per_atom": -0.676, "structure_is_from": "the Materials Project"}, {"formula": "Cu3Se2", "space_group": "P-42_1m", "share_of_atoms": 0.208, "formation_energy_eV_per_atom": -0.191, "structure_is_from": "the Materials Project"}, {"formula": "Cu", "share_of_atoms": 0.042}], "energy_above_that_mixture_meV_per_atom": -11}, "measured": ["Measured on CuTbPbSe3 (orthorhombic): density 7.651 g/cm³ (calculated from X-ray cell)."], "notes_on_the_results": {"notes": ["Through its 7 Se, Pb shares faces with 2 Pb, edges with 2 Pb, 4 Tb and 3 Cu, and corners with 6 Tb and 3 Cu. Through its 6 Se, Tb shares edges with 4 Pb, 2 Tb and 4 Cu, and corners with 6 Pb and 2 Tb (Tb–Se–Tb 136°). Through its 4 Se, Cu shares edges with 3 Pb and 4 Tb, and corners with 3 Pb and 2 Cu (Cu–Se–Cu 109°).", "The formation energy is relative to fcc Pb, hcp Tb (with weak ferromagnetic 5d moments in r²SCAN; another order or stacking of that metal may lie slightly lower), fcc Cu and trigonal Se.", "Another structure of this formula, one built by analogy with a form of PbTmCuSe₃, in space group Cmcm, lies 2 meV per atom above the crystal, which counts as a tie, and has nearly the same volume.", "The relaxed crystal is itself among the listed phases, one from the Materials Project, and the Materials Project or the COD lists a sample in its space group.", "Formation energies here have false steps from one lanthanide to the next. The energy above the hull mostly cancels these steps. These calculations overstate the lanthanides' contraction. In our r²SCAN tests against measured cells, insulators' volumes were typically 2% too large with Pr or Nd and 1 to 2% too small with Dy to Tm, against 0.5% too large with Y, La or Lu.", "No moments survive from a start with parallel spins.", "The band gap is indirect, from Γ to the zone-boundary point k = (0, 0.5, 0.5). The least direct gap lies at Γ. Here k is in the reciprocal axes of the conventional cell.", "The earlier builds can't add it with PAW files that hold 4f electrons in the core. The two runs' gaps are 1.11 eV with the coupling and 1.51 eV without it, and the gap that is given adds that change to the ground state's own."]}, "run_times": {"relaxation_and_ground_state": ["The learned potential PET-OMat, first guess at the structure, which DFT may not use (24 atoms): 8 s on 4 vCPUs (AMD EPYC).", "Our DFT code, r²SCAN single point (24 atoms, 20 k-points, spin-polarised): 30 s on 4 vCPUs (AMD EPYC).", "Our DFT code, r²SCAN relaxation, 2 runs (24 atoms): 20 s (72 k-points, 2 steps) and 23 s (20 k-points, 7 steps) on 16 vCPUs (AMD EPYC).", "Our DFT code, r²SCAN single point with band energies, 2 runs (24 atoms, 20 k-points): 22 s (bands at 37 k-points) and 25 s (bands at 36 k-points) on 16 vCPUs (AMD EPYC).", "Our DFT code, r²SCAN single point with band energies, 2 runs (24 atoms, 20 k-points, bands at 11 k-points): 32 to 43 s each on 4 vCPUs (AMD EPYC).", "Our DFT code, r²SCAN single point with band energies (24 atoms, 12 k-points, bands at 11 k-points): 32 s on 4 vCPUs (Intel Xeon).", "Our DFT code, r²SCAN+SOC single point with band energies (24 atoms, 12 k-points, bands at 11 k-points, with a search for the band edges over many further k-points): 2.1 min on 16 vCPUs (Intel Xeon).", "Together these used 67 vCPU-minutes."]}}